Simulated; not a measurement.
{"formula": "NH4Zn(HPO4)(H2PO4)", "space_group": "P2_1/c", "property": "effective masses", "method": {"name": "r²SCAN+rVV10 without spin–orbit coupling or phonons, as the bare bands' conductivity masses, averaged over each edge's carriers at 300 K", "program": "The DFT code and BoltzTraP2 26.3.1", "known_error": "We have no test on bands as narrow as its holes', whose masses depend strongly on the functional, and whose real carriers often hop as small polarons, while in our tests the electrons' masses of 12 semiconductors were 8% off HSE06's."}, "notes": ["A carrier's mass is the harmonic mean over directions.", "The distance to the next band is the least at one k-point, among the states within 0.1 eV of the edge.", "A density-of-states mass gives the effective density of states at 300 K, and can lie under the conductivity mass where a band isn't parabolic.", "Values are capped at 50 mₑ. A heavier mass is only rough, and the interpolation's noise can make it far too light.", "Coordinates of k are in the reciprocal axes of the conventional cell.", "The remaining notes are on the crystal's structure and ground state.", "The gap in r²SCAN+rVV10 is typically 20 to 30% too narrow, by our tests."], "structure": {"cell": {"a": 7.528, "b": 13.106, "c": 8.737, "beta": 121.97}, "sites": [["N", "4e", 0.1763, 0.2482, 0.0472], ["H", "4e", -0.0083, 0.1243, 0.2153], ["H", "4e", 0.0665, 0.1967, 0.9589], ["H", "4e", 0.1048, 0.1909, 0.5667], ["H", "4e", 0.2672, 0.2265, 0.4996], ["H", "4e", 0.2525, 0.5986, 0.6882], ["H", "4e", 0.2727, 0.2146, 0.1701], ["H", "4e", 0.4319, 0.6631, 0.042], ["Zn", "4e", 0.3571, 0.5019, 0.2424], ["P", "4e", 0.1077, 0.5344, 0.8334], ["P", "4e", 0.3924, 0.6704, 0.505], ["O", "4e", 0.0972, 0.0637, 0.684], ["O", "4e", 0.1246, 0.0816, 0.3095], ["O", "4e", 0.1133, 0.5943, 0.6811], ["O", "4e", 0.1621, 0.6951, 0.3931], ["O", "4e", 0.301, 0.563, 0.0157], ["O", "4e", 0.4484, 0.6126, 0.6806], ["O", "4e", 0.4816, 0.612, 0.4096], ["O", "4e", 0.5208, 0.7256, 0.0674]], "relaxed_in": "r²SCAN+rVV10", "starting_structure": "a measured one from the Crystallography Open Database"}, "values": {"electron_mass_mₑ": 0.54, "electron_masses_by_direction_mₑ": {"at 8° from the normal to the ab plane": 0.53, "at 8° from a": 0.54, "along b": 0.55}, "electron_density_of_states_mass_mₑ": 0.54, "effective_density_of_conduction_states_at_300_K_per_cm3": 9.8e+18, "conduction_bottom_at": "Γ", "distance_to_the_next_conduction_band_eV": 0.64, "hole_mass_mₑ": 27, "hole_masses_by_direction_mₑ": {"at 3° from c": 10, "at 3° from the normal to the bc plane": "over 50", "along b": "over 50"}, "hole_density_of_states_mass_mₑ": 18, "effective_density_of_valence_states_at_300_K_per_cm3": 2e+21, "valence_top_at": "near k = (0.14, 0.01, −0.45)", "distance_to_the_next_valence_band_eV": 0.0}, "ground_state": {"method": "r²SCAN+rVV10", "program": "dft", "energy_above_hull_meV_per_atom": 3, "magnetic_order": "none"}, "notes_on_the_results": {"notes": ["Holes, whose edge lies at a point near k = (0.14, 0.01, −0.45): 10.2 mₑ at 3° from c, 96 at 3° from the normal to the bc plane and 280 along b, with a harmonic mean of 26.9. Their density-of-states mass, with all bands and valleys, is 18.3 mₑ. At the edge's own wavevector, the next band lies 0.01 eV lower. Among the states within 0.1 eV of the edge, that vertical distance falls to zero.", "The remaining notes are on the crystal's structure and ground state.", "Its volume ends 7% smaller and its cell's c ends 6% shorter than in the measured structure from which it began. The calculation leaves out thermal and zero-point expansion."]}, "run_times": {"this_property": ["r²SCAN+rVV10 single point with band energies, 7 runs (76 atoms, 20 k-points): from 13 s (bands at 1 k-point) to 3.3 min (bands at 320 k-points) on 16 vCPUs (AMD EPYC), summing to 8.5 min.", "BoltzTraP2, band interpolation and Boltzmann transport (76 atoms, 14 bands, 322 irreducible k-points): 17 s on 4 vCPUs (AMD EPYC).", "Together these used 2.3 vCPU-hours."]}}